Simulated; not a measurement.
{"formula": "Y5ScCu4", "space_group": "P4/mmm", "property": "electric field gradients and quadrupole couplings", "method": {"name": "r²SCAN", "program": "dft", "known_error": "In our tests on 74 crystals, none a known magnet or with a U, 83 quadrupole couplings lay typically 10% from the measured ones, but small ones can be far off, and in four salts with nearly degenerate d orbitals Fe's Mössbauer splittings were mostly 1.6 to 3 times too large."}, "notes": ["The gradients are for atoms at rest. Vzz is the tensor's principal value of largest size. A coupling is the size of eQVzz/h, for the isotope's tabulated quadrupole moment Q (Stone, IAEA, INDC(NDS)-0833, 2021). A site's number counts its element's sites in the structure's order.", "The gradients are those of the magnetic state, whose order, uneven filling of the orbitals or slight distortion can give a site a gradient or an asymmetry that the structure's symmetry forbids. Where it makes a site's atoms differ, the largest is given. An NQR line leaves out the hyperfine field of that order, which would split it.", "The remaining notes are on the crystal's structure and ground state.", "r²SCAN can give a metal moments that are too large, or that the real one lacks, and can choose the wrong order."], "caution": "Some of these results are doubtful; see the notes after them.", "structure": {"cell": {"a": 3.462, "c": 18.822}, "sites": [["Y", "1a", 0, 0, 0], ["Y", "2g", 0, 0, 0.1843], ["Y", "2g", 0, 0, 0.3677], ["Sc", "1d", 0.5, 0.5, 0.5], ["Cu", "2h", 0.5, 0.5, 0.0912], ["Cu", "2h", 0.5, 0.5, 0.278]], "relaxed_in": "r²SCAN", "starting_structure": "a calculated one from the Alexandria database"}, "values": {"sites": {"Y1": {"Vzz_1e21_V_per_m2": null}, "Y2": {"Vzz_1e21_V_per_m2": -0.56, "asymmetry": 0.0}, "Y3": {"Vzz_1e21_V_per_m2": -1.04, "asymmetry": 0.0}, "Sc": {"Vzz_1e21_V_per_m2": 0.13, "asymmetry": 0.0, "isotope": "45Sc", "quadrupole_coupling_size_MHz": 0.69, "highest_NQR_line_MHz": 0.148}, "Cu1": {"Vzz_1e21_V_per_m2": -0.23, "asymmetry": 0.0, "Vzz_axis": "along c", "isotope": "63Cu", "quadrupole_coupling_size_MHz": 1.21, "highest_NQR_line_MHz": 0.605}, "Cu2": {"Vzz_1e21_V_per_m2": -0.37, "asymmetry": 0.0, "Vzz_axis": "along c", "isotope": "63Cu", "quadrupole_coupling_size_MHz": 1.97, "highest_NQR_line_MHz": 0.984}}}, "ground_state": {"method": "r²SCAN", "program": "dft", "energy_above_hull_meV_per_atom": 43, "magnetic_order": "antiferromagnetic", "kind_of_order_is_decided_in_this_method": false}, "notes_on_the_results": {"notes": ["In 10²¹ V/m², Vzz comes out as +0.46 (asymmetry 0.00) at Y1. That isn't given as a value, since it changes much with the k-points.", "At Cu1, a coarser mesh of k-points changes the gradient by 16%.", "At Cu2, a coarser mesh of k-points changes the gradient by 10%.", "By Löwdin's projections, Cu1's d orbitals hold 9.70 electrons, and dxy + dx²−y² − (dxz + dyz)/2 − dz² is 0.00, with z along the axis of Vzz; Cu2's d orbitals hold 9.70 electrons, and dxy + dx²−y² − (dxz + dyz)/2 − dz² is 0.00, with z along the axis of Vzz. These counts move charge from anions to cations, so they compare only between sites with like neighbours, and to about 0.03 electron. A positive imbalance makes Vzz more positive, but uneven p orbitals, which aren't counted, often outweigh it.", "At Y2, Y3 and Sc, a coarser mesh of k-points may change the gradient by up to a quarter, or by 0.04 × 10²¹ V/m² where it is small.", "The remaining notes are on the crystal's structure and ground state.", "The magnetic order is undecided, since the lowest states are too close to rank with confidence."]}, "run_times": {"this_property": ["r²SCAN single point with electric field gradients, 2 runs (20 atoms, spin-polarised): 64 s (196 k-points) and 85 s (450 k-points) on 16 vCPUs (AMD EPYC).", "r²SCAN single point (20 atoms, 196 k-points, spin-polarised): 66 s on 16 vCPUs (AMD EPYC).", "Together these used 57 vCPU-minutes."]}}